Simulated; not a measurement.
{"material": "amorphous SiO₂/largely crystalline HfO₂ with an oxide layer of 75% Mo and 25% Gd", "family": "dipole layers between amorphous silica and largely crystalline hafnia", "design": {"dopant": "Mo", "codopant": "Gd", "share": 25}, "added_cations_1e14_per_cm2": {"Gd": 1.81, "Mo": 5.44}, "method": "Learned potentials made this structure. NEP89 quenched the two films, and PET-MAD relaxed them, and then, with every mass set to 25 u, melted the middle of the stack at 5000 K, held it at 3200 K for 4.5 ps, cooled it to 1400 K in 9 ps and then to 100 K, and relaxed it. r²SCAN in VASP at 420 eV (PAW, Γ point, dipole correction) then relaxed it for up to 12 steps, towards 0.12 eV/Å. Atoms tagged 0 stayed where the potentials put them, and those tagged 2 moved as one body. A threshold shift is the vacuum step of a blank, which is the same stack with a layer of HfO₂, less this stack's. The learned potential is poor for open 4f shells, so it melted Y in place of Gd, and only the DFT relaxation tells the two apart. There Gd is trivalent, with its 4f electrons held in the core, so their levels are left out of the gap. Our DFT code has no PAW file of Eu, Gd or Yb with 4f in the core, so VASP calculated these cells. The undoped ones are our DFT code's.", "check_against_measurements": "This method missed its check: for six elements, differences between mean shifts were 0.32 V off, where 0.25 was allowed and predicting no change gives 0.44. That supports a large change's direction, and not its size. The other quantities are unchecked. Measured with Gd alone, in other stacks: about −0.35 V from a cap of unknown dose, though +0.11 V without the gate's silicon overlayer (Caraveo-Frescas et al., Applied Physics Letters, 2012). No measured shift was compared for Mo.", "limits": "There is no silicon channel, gate metal or fixed charge, and the layer was put at the interface by hand. The potentials have no explicit long-range electrostatics. PET-MAD's energies favour large dipoles more than r²SCAN's do, so it probably exaggerates differences between layers. The slab's free faces can set its gap. The melt's height is fixed by an assumed volume for each oxide, which the added thickness mostly repeats.", "note": "This is one small glass. Its step scatters from glass to glass by 0.6 to 1.2 V, depending on the layer, so only the mean of many is a prediction. A state's shares are of its weight inside VASP's PAW spheres, and another division would give other shares.", "zero_of_the_shifts": "The blank only adds HfO₂ to HfO₂, which should shift nothing, yet its vacuum step lies 0.26 ± 0.05 V from that of the stack with no layer, for an unknown cause. So the zero of these shifts is unsure by about that much, and those from the blank were mostly more negative than the measured ones.", "threshold_shift_of_all_cells_V": {"mean": -0.372, "standard_error": 0.076, "cells": 127, "mean_from_the_stack_with_no_layer": -0.111}, "r2SCAN": {"vacuum_step_hafnia_less_silica_eV": -0.686, "slab_gap_eV": 1.621, "highest_filled_state_shares": {"O": 0.91, "Si": 0.0, "Hf": 0.09, "Gd": 0.0, "Mo": 0.0}, "lowest_empty_state_shares": {"O": 0.23, "Si": 0.0, "Hf": 0.04, "Gd": 0.01, "Mo": 0.73}, "threshold_shift_V": -0.742, "largest_force_left_eV_per_angstrom": 0.248, "dopants": {"Gd": {"effective_coordination_number": 6.09, "oxygen_bond_angstrom": 2.355, "share_of_its_oxygens_on_Si": 0.4, "share_of_its_oxygens_on_Hf": 0.2}, "Mo": {"effective_coordination_number": 3.96, "oxygen_bond_angstrom": 1.783, "share_of_its_oxygens_on_Si": 0.09, "share_of_its_oxygens_on_Hf": 0.48}}, "Si_O_Si_bridges": 46, "oxygens_on_one_Si": 4, "O_O_bonds": 0}, "structure_from_the_learned_potentials": {"cell_angstrom": [10.5, 10.5, 31.0], "elements": "O Si Si Si O O O Si O O O Si Si O Si O Si Si Si O Si O O Si O O O Si Si O O O O O Si O O Si O O Si O O O O Si O O Si O O O O Si O Si O O O Si Si O O Si O O O O O O O O O O O O O O O Hf O O O Hf O O O Hf O O Hf O Hf O O O O Hf O O O Hf O O Hf O O Hf Hf Hf O O O Hf O Hf O O O O O Hf Hf Hf Hf O O O Hf Hf O O Hf O O O Hf Hf Hf O Hf O O O Gd O O O O O O O Gd O Mo O O O Mo O Mo Mo O O O O O O O Mo O Mo O", "tags": "00111100000110111001000110100110001110100111110011010100111110001101111012212111111212121221211121122221122121122121221212122111122212221121222111111111111111111111111111111", "positions_angstrom": [[3.377, 3.662, 6.174], [4.443, 4.417, 7.158], [7.016, 6.422, 9.332], [3.0, 0.929, 13.608], [6.02, 5.4, 10.1], [1.62, 8.116, 12.478], [4.053, 10.207, 8.622], [3.452, 9.07, 7.619], [10.32, 10.194, 5.987], [0.429, 7.787, 7.27], [9.6, 4.135, 7.485], [3.15, 8.717, 12.497], [3.976, 0.18, 10.163], [0.727, 4.237, 5.53], [5.104, 3.256, 12.755], [2.988, 1.455, 10.273], [0.38, 7.564, 11.606], [1.226, 7.245, 8.619], [0.24, 4.218, 8.604], [2.348, 5.604, 13.602], [5.361, 7.169, 7.102], [0.87, 9.965, 8.442], [9.397, 2.346, 5.496], [8.61, 8.856, 10.577], [0.43, 1.397, 10.37], [4.699, 8.564, 6.715], [9.578, 3.501, 12.716], [9.644, 3.925, 5.898], [10.428, 0.563, 9.117], [3.448, 9.838, 13.678], [9.205, 10.033, 9.618], [4.219, 6.012, 7.035], [7.773, 5.666, 8.129], [6.551, 6.678, 6.11], [1.732, 1.848, 11.245], [4.262, 1.961, 13.295], [10.214, 3.927, 10.075], [0.819, 9.331, 6.942], [6.683, 3.117, 13.217], [2.749, 7.837, 8.457], [1.814, 3.294, 6.376], [8.139, 7.368, 10.037], [1.867, 0.769, 12.461], [6.597, 1.47, 15.872], [4.998, 3.296, 11.139], [3.617, 5.792, 12.621], [6.019, 4.172, 6.765], [0.948, 5.666, 8.715], [6.734, 0.45, 11.528], [5.431, 0.694, 10.647], [9.992, 1.498, 7.864], [9.591, 8.511, 11.837], [1.41, 1.772, 5.966], [4.64, 4.547, 10.157], [2.364, 9.515, 6.491], [7.235, 5.285, 6.62], [4.053, 7.377, 12.802], [1.684, 3.276, 11.951], [0.704, 7.77, 10.048], [9.693, 4.613, 11.426], [7.974, 3.097, 12.231], [4.112, 3.984, 8.682], [5.928, 7.349, 8.63], [10.37, 1.303, 6.282], [7.8, 1.697, 11.403], [10.433, 5.977, 11.879], [1.483, 3.366, 7.974], [7.267, 9.497, 11.16], [3.536, 9.404, 11.082], [8.057, 4.471, 11.297], [3.551, 5.453, 11.011], [8.346, 4.826, 5.503], [2.731, 3.966, 15.883], [3.374, 5.291, 23.686], [10.373, 0.04, 23.683], [8.734, 1.227, 21.837], [6.872, 7.818, 23.496], [5.127, 3.77, 21.345], [5.161, 0.13, 18.338], [4.805, 0.135, 20.309], [3.039, 9.695, 20.96], [0.173, 9.678, 21.074], [8.065, 9.636, 15.429], [10.374, 3.817, 25.072], [2.408, 9.738, 18.402], [8.622, 2.523, 25.443], [1.869, 8.585, 15.888], [1.623, 1.154, 23.966], [8.638, 6.579, 21.904], [5.122, 7.776, 25.451], [3.374, 3.816, 25.068], [3.647, 0.464, 16.059], [5.125, 1.153, 23.966], [5.466, 8.853, 20.926], [1.513, 1.537, 21.769], [3.112, 4.196, 19.524], [3.372, 2.564, 23.482], [6.428, 1.554, 17.935], [5.244, 1.244, 21.891], [1.627, 4.963, 25.502], [3.373, 0.038, 23.68], [8.623, 6.409, 23.983], [1.622, 2.523, 25.436], [8.791, 1.432, 14.06], [1.877, 5.702, 19.741], [8.624, 10.22, 25.5], [10.374, 5.293, 23.69], [6.857, 7.416, 21.32], [10.372, 9.073, 25.078], [1.559, 0.303, 20.088], [4.576, 2.545, 17.244], [5.123, 2.522, 25.438], [10.366, 2.568, 23.485], [10.229, 6.082, 17.337], [5.124, 4.962, 25.501], [10.203, 7.709, 21.248], [10.364, 7.82, 23.497], [8.621, 7.777, 25.458], [6.469, 3.511, 18.797], [6.872, 2.566, 23.483], [1.291, 4.161, 21.235], [8.623, 1.156, 23.968], [3.232, 3.103, 21.147], [5.126, 6.405, 23.979], [6.875, 3.815, 25.071], [1.71, 6.154, 17.737], [4.232, 8.031, 16.799], [8.506, 3.749, 21.133], [6.773, 2.763, 21.381], [3.373, 9.071, 25.075], [6.875, 5.291, 23.688], [1.624, 10.218, 25.497], [8.815, 0.105, 20.168], [5.122, 10.218, 25.498], [1.621, 7.777, 25.45], [8.625, 4.964, 25.504], [3.61, 7.816, 21.378], [10.267, 2.893, 21.414], [6.874, 9.071, 25.077], [10.362, 1.666, 19.641], [1.624, 6.406, 23.98], [6.874, 0.038, 23.683], [3.371, 7.816, 23.494], [6.926, 1.193, 19.955], [1.038, 3.868, 14.045], [10.273, 0.477, 16.413], [1.728, 1.973, 17.676], [6.388, 0.25, 13.135], [10.475, 4.14, 18.326], [9.632, 7.952, 16.795], [8.189, 5.418, 17.364], [0.456, 5.62, 15.559], [2.633, 6.323, 15.844], [5.126, 6.545, 21.933], [7.451, 0.556, 14.61], [1.621, 6.896, 21.694], [8.287, 8.783, 20.671], [10.433, 6.695, 19.526], [3.025, 2.323, 16.498], [4.687, 4.731, 13.288], [10.226, 2.568, 17.55], [9.387, 9.688, 17.176], [5.353, 5.515, 17.099], [8.515, 2.265, 17.697], [3.303, 1.513, 19.919], [10.295, 9.786, 18.706], [10.392, 3.024, 15.896], [3.344, 6.978, 19.691], [7.902, 10.301, 18.06], [6.618, 5.219, 18.204], [2.184, 1.83, 14.725], [3.127, 9.369, 16.832], [6.649, 6.391, 19.551]]}, "structure_after_r2SCAN": {"cell_angstrom": [10.5, 10.5, 31.0], "elements": "O Si Si Si O O O Si O O O Si Si O Si O Si Si Si O Si O O Si O O O Si Si O O O O O Si O O Si O O Si O O O O Si O O Si O O O O Si O Si O O O Si Si O O Si O O O O O O O O O O O O O O O Hf O O O Hf O O O Hf O O Hf O Hf O O O O Hf O O O Hf O O Hf O O Hf Hf Hf O O O Hf O Hf O O O O O Hf Hf Hf Hf O O O Hf Hf O O Hf O O O Hf Hf Hf O Hf O O O Gd O O O O O O O Gd O Mo O O O Mo O Mo Mo O O O O O O O Mo O Mo O", "tags": "00111100000110111001000110100110001110100111110011010100111110001101111012212111111212121221211121122221122121122121221212122111122212221121222111111111111111111111111111111", "positions_angstrom": [[3.377, 3.662, 6.174], [4.443, 4.417, 7.158], [6.999, 6.4, 9.338], [3.016, 0.763, 13.584], [5.983, 5.395, 10.105], [1.6, 8.001, 12.473], [4.053, 10.207, 8.622], [3.452, 9.07, 7.619], [10.32, 10.194, 5.987], [0.429, 7.787, 7.27], [9.6, 4.135, 7.485], [3.14, 8.566, 12.469], [3.945, 0.096, 10.19], [0.727, 4.237, 5.53], [5.095, 3.142, 12.75], [2.964, 1.374, 10.314], [0.343, 7.502, 11.6], [1.226, 7.245, 8.619], [0.24, 4.218, 8.604], [2.345, 5.415, 13.741], [5.361, 7.169, 7.102], [0.87, 9.965, 8.442], [9.397, 2.346, 5.496], [8.617, 8.814, 10.538], [0.412, 1.374, 10.386], [4.699, 8.564, 6.715], [9.531, 3.409, 12.73], [9.644, 3.925, 5.898], [10.428, 0.563, 9.117], [3.479, 9.693, 13.622], [9.215, 10.01, 9.605], [4.219, 6.012, 7.035], [7.773, 5.666, 8.129], [6.551, 6.678, 6.11], [1.71, 1.777, 11.283], [4.253, 1.834, 13.264], [10.228, 3.903, 10.076], [0.819, 9.331, 6.942], [6.672, 3.01, 13.22], [2.749, 7.837, 8.457], [1.814, 3.294, 6.376], [8.156, 7.316, 10.024], [1.834, 0.671, 12.477], [6.644, 0.997, 15.983], [5.03, 3.234, 11.128], [3.553, 5.641, 12.69], [6.019, 4.172, 6.765], [0.948, 5.666, 8.715], [6.718, 0.334, 11.567], [5.371, 0.599, 10.762], [9.992, 1.498, 7.864], [9.573, 8.484, 11.824], [1.41, 1.772, 5.966], [4.625, 4.501, 10.178], [2.364, 9.515, 6.491], [7.235, 5.285, 6.62], [4.017, 7.224, 12.786], [1.656, 3.189, 12.009], [0.679, 7.754, 10.044], [9.676, 4.534, 11.445], [7.944, 3.011, 12.214], [4.112, 3.984, 8.682], [5.928, 7.349, 8.63], [10.37, 1.303, 6.282], [7.776, 1.586, 11.43], [10.367, 5.931, 11.866], [1.483, 3.366, 7.974], [7.24, 9.42, 11.069], [3.486, 9.277, 11.045], [8.036, 4.37, 11.267], [3.499, 5.32, 11.065], [8.346, 4.826, 5.503], [2.8, 3.565, 16.016], [3.336, 4.608, 23.772], [10.335, -0.643, 23.769], [8.677, 0.558, 21.92], [6.835, 7.135, 23.582], [5.109, 3.067, 21.447], [5.11, -0.433, 18.396], [4.76, -0.509, 20.39], [3.014, 9.042, 21.058], [0.126, 9.035, 21.162], [8.197, 9.243, 15.361], [10.336, 3.134, 25.157], [2.386, 9.231, 18.528], [8.584, 1.84, 25.529], [1.993, 8.131, 16.019], [1.586, 0.471, 24.051], [8.592, 5.949, 21.994], [5.085, 7.093, 25.537], [3.336, 3.132, 25.154], [3.616, 0.037, 16.158], [5.087, 0.47, 24.051], [5.413, 8.194, 20.966], [1.475, 0.88, 21.892], [3.057, 3.562, 19.665], [3.334, 1.881, 23.568], [6.411, 0.992, 18.038], [5.253, 0.532, 21.981], [1.589, 4.28, 25.588], [3.336, -0.646, 23.766], [8.586, 5.726, 24.069], [1.585, 1.84, 25.522], [8.864, 1.195, 14.17], [1.824, 5.063, 19.875], [8.586, 9.537, 25.585], [10.336, 4.61, 23.776], [6.819, 6.796, 21.437], [10.335, 8.39, 25.164], [1.53, -0.335, 20.252], [4.592, 2.022, 17.412], [5.086, 1.839, 25.523], [10.328, 1.885, 23.57], [10.213, 5.563, 17.484], [5.086, 4.279, 25.587], [10.156, 7.08, 21.37], [10.327, 7.137, 23.582], [8.583, 7.094, 25.544], [6.479, 2.951, 18.866], [6.834, 1.883, 23.569], [1.238, 3.505, 21.368], [8.585, 0.473, 24.054], [3.188, 2.459, 21.271], [5.088, 5.722, 24.065], [6.837, 3.132, 25.157], [1.686, 5.6, 17.895], [4.332, 7.6, 16.934], [8.476, 3.076, 21.275], [6.759, 2.077, 21.501], [3.336, 8.388, 25.16], [6.838, 4.608, 23.774], [1.587, 9.535, 25.582], [8.774, -0.537, 20.251], [5.085, 9.535, 25.583], [1.583, 7.094, 25.536], [8.588, 4.281, 25.589], [3.585, 7.171, 21.484], [10.232, 2.234, 21.528], [6.836, 8.388, 25.163], [10.35, 1.027, 19.743], [1.586, 5.723, 24.065], [6.837, -0.645, 23.769], [3.333, 7.133, 23.58], [6.9, 0.568, 20.016], [1.01, 3.601, 14.204], [10.319, -0.026, 16.606], [1.749, 1.536, 17.786], [6.472, 0.036, 13.175], [10.464, 3.6, 18.492], [9.614, 7.402, 16.853], [8.182, 4.867, 17.445], [0.456, 5.147, 15.714], [2.799, 5.885, 16.094], [5.105, 5.91, 22.03], [7.562, 0.226, 14.662], [1.572, 6.241, 21.787], [8.239, 8.169, 20.786], [10.384, 6.119, 19.631], [3.047, 1.899, 16.624], [4.67, 4.598, 13.317], [10.217, 2.027, 17.689], [9.374, 9.139, 17.252], [5.307, 4.976, 17.193], [8.503, 1.708, 17.837], [3.265, 0.875, 20.061], [10.223, 9.123, 18.812], [10.386, 2.538, 16.049], [3.316, 6.308, 19.821], [7.853, 9.712, 18.085], [6.606, 4.658, 18.278], [2.252, 1.512, 14.816], [3.216, 8.95, 16.991], [6.64, 5.773, 19.663]]}, "run_times": ["melt and quench of 2 cells with the learned potential PET-MAD, 64 runs (173 atoms): 2,677 to 6,083 s each on 4 vCPUs (AMD EPYC, Intel Xeon).", "r²SCAN relaxation in VASP, 128 runs (173 atoms): 1,698 to 10,120 s each on 16 vCPUs (AMD EPYC, Intel Xeon).", "HSE06 single point in VASP, 4 runs (173 atoms): 1,449 to 2,208 s each on 16 vCPUs (AMD EPYC, Intel Xeon)."]}